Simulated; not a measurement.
{"material": "amorphous Bi₆₃Al₂₄Zn₁₃ oxide", "nominal_atomic_percent": {"Al": 9.86, "Bi": 25.87, "O": 58.93, "Zn": 5.34}, "how_its_cells_were_made": "The learned potential PET-MAD-S 1.6 cooled 6 melts of about 101 atoms (starting temperature 3800 to 4200 K) at 83 to 93 K/ps, with its pressure corrected to DFT's, to 45% of their starting temperature, and then to 300 K in a few ps. VASP, in r²SCAN+rVV10 without spin, then relaxed each glass's atoms and volume at 0 K. Springs kept the hot anions from pairing. So fast a quench leaves more disorder than a real glass has, and the composition may really crystallise or unmix.", "cell": "Number 4 of 6. One cell's values scatter about the glass's.", "atoms_in_the_cell": {"Al": 10, "Bi": 26, "O": 59, "Zn": 5}, "structure": {"method": "A learned potential's quench, last relaxed in r²SCAN+rVV10 by our DFT code.", "cubic_cell_side_angstrom": 11.627, "positions_angstrom": {"Al": [[3.91, 2.61, 1.06], [0.63, 6.08, 10.46], [0.36, 0.75, 8.16], [1.69, 8.09, 0.43], [3.03, 7.55, 3.54], [10.01, 6.65, 7.98], [2.43, 0.82, 6.07], [6.94, 9.61, 0.44], [9.77, 1.54, 1.51], [7.26, 2.56, 9.05]], "Bi": [[4.76, 5.76, 1.75], [11.22, 2.1, 4.48], [8.2, 4.89, 6.16], [6.29, 8.55, 4.42], [8.78, 10.7, 3.19], [3.36, 9.51, 6.52], [3.65, 0.7, 9.39], [6.23, 6.99, 8.17], [0.99, 10.07, 2.78], [8.76, 10.78, 9.04], [0.23, 6.15, 5.05], [7.5, 5.63, 11.12], [6.54, 0.98, 0.1], [5.08, 2.68, 6.83], [11.27, 9.55, 6.44], [6.95, 3.21, 2.93], [11.42, 4.76, 1.61], [4.41, 8.25, 10.59], [3.87, 6.01, 6.19], [1.46, 3.95, 8.01], [9.99, 3.62, 10.2], [4.57, 0.25, 3.61], [2.86, 3.78, 3.95], [1.0, 1.95, 11.02], [8.33, 1.25, 6.09], [8.91, 7.21, 2.65]], "O": [[7.69, 6.8, 4.33], [3.86, 7.12, 7.98], [2.07, 5.48, 9.48], [5.07, 4.25, 3.42], [3.43, 3.97, 7.18], [5.91, 5.29, 6.99], [2.54, 2.84, 2.13], [6.83, 1.77, 4.67], [3.76, 1.15, 0.07], [10.42, 5.9, 3.22], [5.81, 10.84, 1.16], [10.04, 8.38, 7.71], [1.5, 11.51, 9.24], [10.92, 5.97, 9.31], [8.02, 1.35, 1.56], [3.25, 6.93, 0.04], [2.08, 8.33, 2.31], [7.63, 3.11, 7.4], [8.35, 1.23, 9.37], [1.6, 5.92, 6.81], [5.49, 2.13, 1.78], [3.29, 1.53, 4.72], [4.78, 7.65, 3.34], [5.55, 2.13, 8.84], [1.23, 9.01, 7.73], [2.98, 9.51, 11.53], [5.51, 5.92, 10.03], [8.5, 9.46, 1.23], [6.84, 5.13, 1.38], [10.43, 10.39, 10.23], [7.5, 3.62, 10.44], [1.09, 1.64, 6.81], [10.32, 11.51, 1.92], [2.62, 8.08, 5.16], [2.84, 11.14, 2.52], [0.44, 4.1, 10.96], [6.07, 8.11, 0.29], [0.58, 4.13, 4.61], [9.78, 0.26, 4.73], [9.65, 2.83, 5.68], [10.32, 5.73, 6.46], [5.53, 7.94, 6.19], [3.79, 0.88, 7.2], [2.6, 2.52, 9.52], [10.76, 11.28, 7.57], [4.73, 10.29, 4.96], [0.55, 6.54, 0.57], [11.48, 2.04, 9.23], [9.86, 8.92, 3.61], [8.33, 6.01, 8.02], [9.64, 4.86, 0.4], [7.28, 10.56, 10.62], [2.64, 5.86, 3.26], [10.21, 2.69, 2.74], [10.4, 2.04, 11.62], [0.44, 9.5, 0.82], [1.19, 7.91, 10.22], [1.89, 10.84, 5.69], [4.18, 4.13, 0.29]], "Zn": [[10.24, 10.04, 0.46], [3.73, 10.95, 0.82], [1.88, 7.25, 8.36], [0.62, 9.7, 9.61], [3.71, 5.16, 10.4]]}}, "density": {"method": "The volume that VASP's r²SCAN+rVV10 gave after the learned potential's quench.", "known_error": "It was 4% from the measured density (root mean square) in 45 oxide glasses and dense films.", "g_per_cm3": 7.37}, "thermal_conductivity": {"method": "Calculated by the harmonic theory of Allen and Feldman, in r²SCAN+rVV10 without spin, by our plane-wave PAW DFT code. That relaxed the cell's atoms again at its volume, to 0.003 eV/Å, and found its force constants by perturbation theory, at 500 eV and Γ. They were interpolated to 4×4×4 wavevectors, with the long-ranged forces of the Born charges. A mode's diffusivity sums its couplings to the others by the heat flux, and we gave that sum's delta function a Gaussian's standard deviation of 0.9 meV, which is four spacings of the lower half of the modes. The modes have Bose–Einstein statistics, and the structure is frozen at every temperature. Anharmonicity, the long free paths of sound waves, any electrons' heat and a film's interfaces are left out.", "known_error": "It usually reads low, and it failed its check on films. For about 55 bulk oxide glasses at room temperature, it gave a median 0.8 of the measured value, and 0.65 to 1.1 for eight in ten. About a quarter of those were measured as diffusivities, which we multiplied by our own heat capacities. For 19 oxide and nitride films the median was 0.8 too, but that range was 0.5 to 1.6, and it predicted the changes between one laboratory's films no better than assuming none. In–Zn and In–Ga–Zn oxides read 0.45 to 0.75, and no oxide of Hf or Zr could be checked. Other temperatures are nearly unchecked, and the cold values can be much lower still, as Si₃N₄'s was at 100 K.", "at_300_k_w_per_m_k": 0.514, "along_x_y_and_z_at_300_k_w_per_m_k": [0.535, 0.504, 0.502], "by_temperature_w_per_m_k": {"100 K": 0.271, "150 K": 0.366, "200 K": 0.434, "250 K": 0.481, "300 K": 0.514, "400 K": 0.554, "500 K": 0.575, "600 K": 0.588}}, "dielectric_response": {"method": "Perturbation theory in r²SCAN+rVV10 by our DFT code, on a shifted 2×2×2 mesh, with the ions' part from the harmonic modes at Γ. One soft mode can dominate that part in a cell.", "known_error": "These weren't themselves checked against measurements. In 356 oxide cells both constants were a median 2% above those of a method in VASP, whose static constant erred by about 25% against measured oxides. That one was 1.6 to 1.8 times too high for five of nine films with much La or Zr, and only 0.4 to 0.6 of the four highest measured constants, those of Nb₂O₅, SrTa₂O₆, LaLuO₃ and a bismuth borate.", "electronic_dielectric_constant": 4.63, "static_dielectric_constant": 20.9, "mean_born_charges_e": {"Al": 2.88, "Bi": 3.85, "O": -2.38, "Zn": 2.25}}, "run_times": ["r²SCAN+rVV10 relaxation, perturbation theory with a field and Allen–Feldman sums in our DFT code (100 atoms): 689 s on 16 vCPUs (AMD EPYC)."]}